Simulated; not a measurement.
{"reaction": "As(NEt2)3 + NH3 → As(NH2)(NEt2)2 + HNEt2", "what": "Exchange of NEt2 in tris(diethylamino)arsine with NH3, in the gas", "ligands": {"NEt2": "diethylamido", "NH2": "amido"}, "about": "Each species is calculated as one uncharged molecule in vacuum, in its lowest form found, whatever its form in a real solid, liquid or vapour. Molecules are chosen to fill series, and some have never been made.", "series": ["Exchange of NEt2 in M(NEt2)3 with NH3, in the gas", "Exchange of X in AsX3 with NH3, in the gas"], "method": {"program": "The DFT code, in Gaussian basis sets, with all electrons and scalar relativity (X2C).", "structures": "Shapes, conformers and spins were searched with the learned potential OrbMol-v2. The lowest few of each spin were then relaxed in PBE0-D3(BJ), which also gave the harmonic vibrations. That used x2c-TZVPPall on C and H, and the energies' basis on other atoms.", "energies": "Single points on those structures, each with a search for lower electronic states, in x2c-TZVPPall (quadruple zeta from K on) with added diffuse functions, and with no counterpoise correction. Open shells are unrestricted, and so is a singlet where that lowers it. Each species has the spin that is lowest in ωB97M-V, which is the main method. ωB97M(2) is a double hybrid.", "CCSD(T)": "On restricted Hartree–Fock orbitals, in x2c-TZVPPall, plus MP2's change on going to x2c-QZVPPall with added diffuse functions. Hf to Hg instead have cc-pwCVTZ-PP and cc-pwCVQZ-PP, with core potentials. The valence is correlated, with any shells just under it, and the rest is frozen. It isn't extrapolated to a complete basis.", "thermal_terms": "An ideal gas at 1 bar, of rigid rotors with PBE0-D3(BJ)'s unscaled harmonic vibrations. The entropy of modes under about 100 cm⁻¹ is damped by Grimme's formula. Only one conformer counts, so entropies and free energies of floppy molecules are rough. All the methods share these terms, and the spin–orbit shift.", "charges_and_bond_orders": "Intrinsic charges and spin populations come from the DFT code's own form of intrinsic atomic orbitals, and bond orders are Wiberg–Mayer indices in similar orbitals.", "spin_orbit_coupling": "Only degenerate radicals' first-order lowering is counted, from their PBE0 orbitals, or for a free atom from the DFT code's built-in PBE atom."}, "check_against_measurements": "This reaction counts as unchecked, as the check had too few cases like it. On 30 measured exchange enthalpies (nearly all the mean, per ligand, of replacing all of a centre's halides, methyls or hydrides with HF or water), ωB97M-V is off by a mean of 5 kJ/mol (11%), and passes the marks that were set beforehand.", "check_of_the_search": "Of 139 random reactions that were searched again, with 2.5 times the effort and other random starts, 0 of 263 species and 2 of 32 saddles came out over 4 kJ/mol lower. The largest fall in a barrier was 41 kJ/mol (13%). The reaction enthalpies moved by a mean of 0.1 kJ/mol (0.04%). That leaves out 1 whose repeat hadn't ended.", "products_less_reactants": {"enthalpy_at_298_K_kJ_per_mol": {"ωB97M-V": 5.9, "PBE0-D3(BJ)": 2.6, "r²SCAN-D4": 1.4, "ωB97M(2)": 6.2, "CCSD(T)": 7.8}, "agreement": "The 5 values leave its sign open, as at least one is within 4 kJ/mol of zero. They span 6 kJ/mol, or 109% of ωB97M-V's.", "its_parts_kJ_per_mol": {"ωB97M-V electronic energy": 4.4, "spin–orbit shift": 0.0, "PBE0-D3(BJ) zero-point energy": 5.0, "heating to 298 K": -3.6}, "PBE0-D3(BJ)_entropy_at_298_K_J_per_mol_K": 45, "ωB97M-V_Gibbs_energy_at_1_bar_kJ_per_mol": {"298 K": -8, "500 K": -18, "700 K": -28}, "D3(BJ)_dispersion's_part_of_PBE0's_value_kJ_per_mol": 22.3}, "barrier": {"path": "One step, in the reactant's spin, in which one molecule of the co-reactant binds to the centre, and passes a hydrogen to the leaving ligand's donor atom. No other mechanism was searched, and one may be faster. Any complex of the two reactants isn't calculated here. Where a Lewis acid meets a base such as NH3 or H2O, the barrier from their complex can be higher by 100 kJ/mol or more.", "search": "It's the lowest found in 48 tries with the learned potential OrbMol-v2, refined in PBE0-D3(BJ). Only the potential's own saddle, which lies close by, was followed downhill to both sides.", "check_against_measurements": "This kind of step is unchecked, as the check had no such case. A check on 9 measured activation energies (of β-hydride elimination from alkyls of B, Al and Ga, and of the decay of SiH4, Si2H6 and GeH4) missed its marks, as only 5 gave a saddle in PBE0. With ωB97M-V added for such saddles, 9 of the same cases give one, and ωB97M-V is off by a mean of 10 kJ/mol (6.3%), and most on Si2H6, whose saddle lies under its products. Its changes between like molecules are 83% off, and too few are clear for a verdict.", "from_the_separate_reactants_to_the_saddle_without_tunnelling": {"enthalpy_at_298_K_kJ_per_mol": {"ωB97M-V": 133.5, "PBE0-D3(BJ)": 122.3, "r²SCAN-D4": 114.3, "ωB97M(2)": 135.1}, "agreement": "The 4 values agree on its sign. They span 21 kJ/mol, or 16% of ωB97M-V's.", "its_parts_kJ_per_mol": {"ωB97M-V electronic energy": 136.2, "spin–orbit shift": 0.0, "PBE0-D3(BJ) zero-point energy": 3.2, "heating to 298 K": -5.9}, "PBE0-D3(BJ)_entropy_at_298_K_J_per_mol_K": -172, "ωB97M-V_Gibbs_energy_at_1_bar_kJ_per_mol": {"298 K": 185, "500 K": 218, "700 K": 250}, "D3(BJ)_dispersion's_part_of_PBE0's_value_kJ_per_mol": -18.6}, "saddle_in_PBE0-D3(BJ)": {"imaginary_wavenumber_cm⁻¹": 185, "breaking": [{"bond": "N–H", "length_Å": 1.557, "order": 0.25}, {"bond": "As–N", "length_Å": 2.089, "order": 0.57}], "forming": [{"bond": "N–H", "length_Å": 1.1, "order": 0.62}, {"bond": "As–N", "length_Å": 2.355, "order": 0.36}], "moving_hydrogen's_intrinsic_charge_e": 0.3, "centre's_intrinsic_charge_e": 0.91, "atoms_Å": "As 0.000 0.000 0.000; C 2.565 -0.377 -3.169; C 2.215 -0.271 -1.694; N 1.039 0.548 -1.442; C 1.210 1.952 -1.769; C 2.343 2.668 -1.049; H 3.403 -1.063 -3.305; H 2.860 0.585 -3.592; H 1.718 -0.754 -3.745; H 3.089 0.105 -1.146; H 2.011 -1.266 -1.300; H 1.372 2.033 -2.852; H 0.274 2.469 -1.568; H 3.321 2.281 -1.341; H 2.240 2.558 0.032; H 2.330 3.733 -1.291; C -3.053 0.050 1.279; C -2.959 -0.084 -0.226; N -1.823 0.641 -0.791; C -1.942 0.816 -2.242; C -2.727 2.065 -2.594; H -3.931 -0.486 1.642; H -3.137 1.096 1.575; H -2.176 -0.369 1.775; H -3.875 0.298 -0.687; H -2.864 -1.136 -0.514; H -2.420 -0.074 -2.658; H -0.938 0.861 -2.664; H -2.232 2.954 -2.200; H -2.806 2.169 -3.677; H -3.739 2.036 -2.187; C 0.365 -3.349 -2.513; C -0.481 -2.184 -2.017; N -0.212 -1.772 -0.662; C -0.220 -2.797 0.352; C -1.538 -3.540 0.525; H 0.154 -4.270 -1.966; H 1.431 -3.137 -2.413; H 0.156 -3.540 -3.568; H -0.296 -1.321 -2.659; H -1.543 -2.450 -2.158; H 0.575 -3.534 0.169; H 0.043 -2.315 1.302; H -1.850 -4.028 -0.401; H -2.336 -2.862 0.833; H -1.441 -4.316 1.288; N -0.497 2.216 0.625; H -1.606 1.583 -0.266; H -0.584 2.148 1.634; H 0.077 3.034 0.457"}}, "rates": {"method": "Transition-state theory for this one path, with no tunnelling or recrossing, for a free precursor molecule in 100 Pa of the co-reactant. It's capped where the step or its reverse would outrun the collisions of hard spheres 5 Å across. Where the two bind by over about 90 kJ/mol, most of the precursor can be held as their complex, and reacts more slowly than this. It's the forward rate alone, in the high-pressure limit, so a small molecule at a reactor's pressure can be far slower, and a surface far faster. The rates aren't checked against measurements, and an error of 10 kJ/mol changes one 8-fold at 300 °C. The methods share their entropies, whose error can be tenfold too, and isn't in the spread.", "200 °C": {"log10_of_the_rate_per_s": {"ωB97M-V": -13.6, "PBE0-D3(BJ)": -12.4, "r²SCAN-D4": -11.5, "ωB97M(2)": -13.8}, "spread_across_methods_in_powers_of_ten": 2.3, "in_ωB97M-V": {"set_by": "the saddle", "ΔH_kJ_per_mol": 134, "log10_of_the_prefactor_of_exp(−ΔH/RT)_per_s": 1.2}}, "300 °C": {"log10_of_the_rate_per_s": {"ωB97M-V": -10.9, "PBE0-D3(BJ)": -9.9, "r²SCAN-D4": -9.1, "ωB97M(2)": -11.0}, "spread_across_methods_in_powers_of_ten": 1.9, "in_ωB97M-V": {"set_by": "the saddle", "ΔH_kJ_per_mol": 134, "log10_of_the_prefactor_of_exp(−ΔH/RT)_per_s": 1.4}}, "400 °C": {"log10_of_the_rate_per_s": {"ωB97M-V": -8.9, "PBE0-D3(BJ)": -8.1, "r²SCAN-D4": -7.4, "ωB97M(2)": -9.1}, "spread_across_methods_in_powers_of_ten": 1.6, "in_ωB97M-V": {"set_by": "the saddle", "ΔH_kJ_per_mol": 135, "log10_of_the_prefactor_of_exp(−ΔH/RT)_per_s": 1.5}}}, "species": [{"species": "As(NEt2)3", "name": "tris(diethylamino)arsine", "formula": "C12H30AsN3", "spin": "singlet", "starts_relaxed": {"by the learned potential": 72, "by DFT, until clearly higher": 2}, "in_PBE0-D3(BJ)": {"bonds_to_the_centre": [{"ligand": "NEt2", "count": 1, "distances_Å": {"As–N": 1.868}, "bond_order": 0.84, "relaxed_force_constant_N_per_m": 277, "ligand's_intrinsic_charge_e": -0.29}, {"ligand": "NEt2", "count": 2, "distances_Å": {"As–N": 1.845}, "bond_order": 0.88, "relaxed_force_constant_N_per_m": 277, "ligand's_intrinsic_charge_e": -0.3}], "angles_degrees": {"N–As–N": [95, 96, 109]}, "centre's_charge_e": {"intrinsic": 0.89, "Bader": 1.49}, "dipole_moment_D": 0.5, "highest_filled_level_eV": -5.53, "orbital_gap_eV": 5.31, "zero_point_energy_kJ_per_mol": 1098.5, "entropy_at_298_K_J_per_mol_K": 643, "strongest_harmonic_infrared_bands_[cm⁻¹,km/mol]": [[1038, 176], [2982, 142], [3048, 181], [3122, 216], [3129, 150]], "atoms_Å": "As 0.000 0.000 0.000; C 3.244 -0.733 -2.370; C 2.535 -0.240 -1.120; N 1.207 0.286 -1.397; C 1.206 1.620 -1.976; C 1.564 2.758 -1.029; H 4.228 -1.134 -2.115; H 3.395 0.069 -3.094; H 2.667 -1.521 -2.855; H 3.170 0.500 -0.611; H 2.427 -1.076 -0.424; H 1.901 1.615 -2.821; H 0.217 1.809 -2.395; H 2.539 2.610 -0.561; H 0.819 2.849 -0.234; H 1.594 3.708 -1.566; C -3.562 0.445 0.478; C -2.441 1.345 -0.021; N -1.458 0.714 -0.876; C -1.924 0.146 -2.123; C -2.663 1.141 -3.001; H -4.272 1.017 1.081; H -3.166 -0.361 1.098; H -4.117 -0.005 -0.347; H -1.907 1.759 0.840; H -2.872 2.207 -0.543; H -2.565 -0.734 -1.958; H -1.045 -0.215 -2.660; H -2.056 2.031 -3.178; H -2.895 0.687 -3.966; H -3.607 1.461 -2.555; C -1.876 -3.212 0.784; C -0.505 -2.573 0.956; N -0.030 -1.830 -0.190; C 0.047 -2.537 -1.448; C 0.993 -3.727 -1.412; H -1.865 -3.986 0.015; H -2.622 -2.469 0.497; H -2.197 -3.680 1.716; H -0.532 -1.884 1.807; H 0.219 -3.354 1.228; H -0.945 -2.878 -1.776; H 0.395 -1.825 -2.196; H 0.655 -4.500 -0.719; H 1.995 -3.418 -1.108; H 1.062 -4.183 -2.402"}}, {"species": "NH3", "name": "ammonia", "formula": "H3N", "smiles": "N", "spin": "singlet"}, {"species": "As(NH2)(NEt2)2", "name": "aminobis(diethylamino)arsine", "formula": "C8H22AsN3", "spin": "singlet", "starts_relaxed": {"by the learned potential": 48, "by DFT, until clearly higher": 2}, "in_PBE0-D3(BJ)": {"bonds_to_the_centre": [{"ligand": "NH2", "count": 1, "distances_Å": {"As–N": 1.861}, "bond_order": 0.88, "relaxed_force_constant_N_per_m": 284, "ligand's_intrinsic_charge_e": -0.3}, {"ligand": "NEt2", "count": 2, "distances_Å": {"As–N": 1.84}, "bond_order": 0.9, "relaxed_force_constant_N_per_m": 301, "ligand's_intrinsic_charge_e": -0.3}], "angles_degrees": {"N–As–N": [93, 94, 111]}, "centre's_charge_e": {"intrinsic": 0.9, "Bader": 1.49}, "dipole_moment_D": 0.1, "highest_filled_level_eV": -5.69, "orbital_gap_eV": 5.48, "zero_point_energy_kJ_per_mol": 801.6, "entropy_at_298_K_J_per_mol_K": 548, "strongest_harmonic_infrared_bands_[cm⁻¹,km/mol]": [[626, 81], [1039, 83], [1249, 124], [3048, 124], [3124, 213]], "atoms_Å": "As 0.000 0.000 0.000; N -1.308 -1.074 0.773; H -1.920 -0.517 1.357; H -1.865 -1.486 0.035; C 3.325 0.923 1.577; C 1.863 1.345 1.584; N 0.908 0.257 1.579; C 1.028 -0.724 2.635; C 0.801 -0.139 4.019; H 3.599 0.408 2.500; H 3.971 1.798 1.486; H 3.537 0.250 0.744; H 1.686 1.997 2.449; H 1.661 1.963 0.702; H 0.281 -1.496 2.449; H 2.009 -1.220 2.608; H 0.845 -0.927 4.774; H -0.179 0.339 4.078; H 1.555 0.607 4.280; C 1.096 -3.847 -1.126; C 1.216 -2.589 -0.283; N 0.734 -1.401 -0.955; C 1.390 -1.030 -2.193; C 2.879 -0.730 -2.096; H 1.389 -4.721 -0.540; H 1.738 -3.815 -2.008; H 0.067 -3.987 -1.462; H 0.616 -2.714 0.619; H 2.259 -2.474 0.048; H 1.228 -1.820 -2.935; H 0.875 -0.147 -2.584; H 3.440 -1.582 -1.705; H 3.063 0.124 -1.441; H 3.285 -0.493 -3.081"}}, {"species": "HNEt2", "name": "diethylamine", "formula": "C4H11N", "smiles": "CCNCC", "spin": "singlet"}], "run_times": ["search over shapes, conformers and spins, with the learned potential OrbMol-v2, 4 runs (4 to 46 atoms): 11 to 1,588 s each on 4 vCPUs (AMD EPYC).", "PBE0-D3(BJ) relaxations and vibrations, in the DFT code, 2 runs (34 to 46 atoms): 358 to 854 s each on 16 vCPUs (AMD EPYC).", "single points in four functionals, with PBE0's charges and bond orders, in the DFT code, 2 runs (34 to 46 atoms): 297 to 467 s each on 16 vCPUs (AMD EPYC).", "PBE0-D3(BJ) relaxations and vibrations, in the DFT code, 2 runs (4 to 16 atoms): 7 to 40 s each on 4 vCPUs (AMD EPYC).", "single points in four functionals, with PBE0's charges and bond orders, in the DFT code, 2 runs (4 to 16 atoms): 15 to 66 s each on 4 vCPUs (AMD EPYC).", "CCSD(T) in a triple-zeta basis, and MP2 in a quadruple-zeta one, in the DFT code, 2 runs (34 to 46 atoms): 58 to 224 s each on one H200.", "CCSD(T) in a triple-zeta basis, and MP2 in a quadruple-zeta one, in the DFT code (4 atoms): 3 s on 4 vCPUs (AMD EPYC).", "CCSD(T) in a triple-zeta basis, and MP2 in a quadruple-zeta one, in the DFT code (16 atoms): 30 s on 16 vCPUs (AMD EPYC).", "search for the saddle point, with the learned potential OrbMol-v2 (50 atoms): 1,492 s on 4 vCPUs (Intel Xeon).", "PBE0-D3(BJ) saddle search and vibrations, in the DFT code (50 atoms): 381 s on 32 vCPUs (AMD EPYC).", "single points in four functionals, with PBE0's charges and bond orders, in the DFT code (50 atoms): 264 s on 32 vCPUs (AMD EPYC)."]}